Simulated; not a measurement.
{"formula": "Nb5Ga3", "space_group": "I4/mcm", "property": "relaxed structure and ground state", "method": {"name": "optB86b-vdW", "program": "VASP 6.6.1", "in_general": "The crystal is relaxed with density functional theory in VASP, a plane-wave PAW code, using optB86b-vdW, a nonlocal van der Waals functional, with spin. DFT starts from a learned potential's guess (PET-MAD or PET-OMat) where that lies near the starting structure, and from the starting structure too where the guess goes far. A few collinear magnetic orders are tried wherever a moment survives, and the relaxation keeps the starting symmetry unless such an order lowers it. All this is at 0 K, for perfectly ordered crystals, without zero-point energy, spin–orbit coupling or a Hubbard U. VASP gives the energies, forces and stresses, and our own optimiser moves the atoms and the cell, with the stress corrected for the finite cutoff."}, "values": {"volume_Å3_per_atom": 16.72, "density_g_per_cm3": 8.36, "formation_energy_eV_per_atom": -0.339, "band_gap_eV": 0.0, "magnetic_order": "none"}, "structure": {"cell": {"a": 10.296, "c": 5.047}, "sites": [["Nb", "4b", 0, 0.5, 0.25], ["Nb", "16k", 0.0763, 0.2215, 0], ["Ga", "4a", 0, 0, 0.25], ["Ga", "8h", 0.1654, 0.6654, 0]], "relaxed_in": "optB86b-vdW", "starting_structure": "a calculated one from the Alexandria database", "before_relaxation": {"space_group": "I4/mcm", "cell": {"a": 10.311, "c": 5.068}, "sites": [["Nb", "4b", 0, 0.5, 0.25], ["Nb", "16k", 0.0754, 0.2207, 0], ["Ga", "4a", 0, 0, 0.25], ["Ga", "8h", 0.1652, 0.6652, 0]]}}, "notes_on_the_results": {"notes": ["Relaxed Nb₅Ga₃: space group I4/mcm, 16 atoms in the primitive cell, 16.72 Å³ per atom, 8.36 g/cm³", "Neighbours: Nb1 has 10 Nb (2 at 2.52 and 8 at 3.23 Å) and 4 Ga at 2.72 Å. Nb2 has 6 Ga (3 at 2.72, 1 at 2.75 and 2 at 2.93 Å) and 9 Nb at 2.94 to 3.41 Å. Ga1 has 2 Ga at 2.52 Å and 8 Nb at 2.72 Å. Ga2 has 10 Nb (4 at 2.72, 2 at 2.75 and 4 at 2.93 Å).", "Formation energy: −0.339 eV per atom, from bcc Nb (space group Im-3m) and α-Ga (space group Cmce).", "Magnetism: no moments. No lower state came from starting with parallel spins.", "Band gap (optB86b-vdW): none, so it is a metal. The density of states at the Fermi level, averaged over about 0.1 eV, is 0.58 per eV per atom."]}, "run_times": {"this_calculation": ["The learned potential PET-MAD, first guess at the structure, which DFT may not use (16 atoms): 9 s on 4 vCPUs (Intel Xeon).", "VASP, optB86b-vdW single point, 4 runs (16 atoms): from 52 s (81 k-points, light settings) to 2.3 min (81 k-points, spin-polarised, light settings) on 32 vCPUs (AMD EPYC), summing to 6.2 min.", "The learned potential PET-OMat, finite-difference Hessian to precondition DFT's relaxation (16 atoms): 10 s on 4 vCPUs (Intel Xeon).", "VASP, optB86b-vdW relaxation (16 atoms, 81 k-points, 4 steps): 4.3 min on 32 vCPUs (AMD EPYC).", "VASP, optB86b-vdW single point with band energies (16 atoms, 160 k-points, bands at 67 k-points): 4.2 min on 32 vCPUs (AMD EPYC).", "Together these used 7.8 vCPU-hours."]}}